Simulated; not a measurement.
{"formula": "Ba2Pt4GeAs3", "space_group": "P-4m2", "property": "relaxed structure and formation energy", "method": {"name": "r²SCAN", "program": "our DFT code", "known_error": "On compounds other than oxides and halides in our tests, it missed measured formation enthalpies by 0.06 eV per atom and volumes by 1.6% on average. Its competing phases and elements may have used any of our builds. Put on one zero, their energies agreed within 0.13 meV per atom in nine of ten, but about one magnetic run in fifty ended in another state."}, "notes": ["A learned potential took the relaxation's first steps, and DFT finished it. No distortion of lower symmetry was looked for, except any that an order of spins or orbitals brings, so the crystal may be unstable against one.", "The values with spin–orbit coupling rest on a further run, with no atom moved. All the others leave it out. In our tests on six compounds, our DFT code and VASP differed by 0.01 eV per atom on average in the coupling's effect on the formation energy.", "The hull is built from a list of measured and predicted phases of these elements, in the same method. Most of those were relaxed by a learned potential and then loosely by DFT, which in a few left the potential's cell as it was.", "In our tests the cohesive energies of 22 transition metals missed by 0.4 eV per atom on average, and a compound carries its elements' errors in proportion.", "The states at the Fermi level are averaged over about 0.1 eV.", "A label such as Pt1 counts that element's sites, in the structure's order.", "Our list of phases has no other structure of this formula, so none was compared."], "values": {"formation_energy_eV_per_atom": -0.823, "energy_above_hull_meV_per_atom": 90, "cohesive_energy_eV_per_atom": 4.75, "band_gap_eV": 0.0, "states_at_fermi_level_per_eV_per_atom": 0.55, "unenhanced_sommerfeld_coefficient_mJ_per_K2_per_mol_of_atoms": 1.29, "density_g_per_cm3": 10.68, "volume_Å3_per_atom": 21.02, "magnetic_order": "none", "formation_energy_with_spin_orbit_eV_per_atom": -0.802, "band_gap_with_spin_orbit_eV": 0.0, "states_at_fermi_level_with_spin_orbit_per_eV_per_atom": 0.52, "dimensions_of_bonding": 3, "is_polar": false, "nearest_neighbours_Å": {"Pt–As": 2.55, "Pt–Ge": 2.55, "Ba–Ge": 3.39}, "neighbours": {"Ba": "2 Ge at 3.39 Å, 6 As (2 at 3.39 and 4 at 3.48 Å) and 9 Pt (4 at 3.42, 4 at 3.49 and 1 at 3.67 Å) [1 more As at 3.80 Å]", "Pt1 and Pt2": "4 As at 2.60 Å, 4 Pt at 3.22 Å and 4 Ba at 3.42 Å [PtAs₄ tetrahedron, angles 103 to 123°]", "Pt3": "2 Ge at 2.55 Å, 3 As (2 at 2.55 and 1 at 2.67 Å) and 5 Ba (4 at 3.49 and 1 at 3.67 Å)", "Ge": "4 Pt at 2.55 Å and 4 Ba at 3.39 Å", "As1": "4 Pt at 2.55 Å and 4 Ba at 3.39 Å [distorted AsPt₄Ba₄ triangular dodecahedron]", "As2": "5 Pt (4 at 2.60 and 1 at 2.67 Å) and 4 Ba at 3.48 Å"}, "lowest_mixture_of_other_formulas": [{"formula": "BaPtAs", "space_group": "P2_13", "share_of_atoms": 0.409, "formation_energy_eV_per_atom": -1.157, "structure_is_from": "the Materials Project"}, {"formula": "BaPt4As6", "space_group": "C2/c", "share_of_atoms": 0.3, "formation_energy_eV_per_atom": -0.776, "structure_is_from": "the Materials Project"}, {"formula": "BaPt5Ge3", "space_group": "Cmcm", "share_of_atoms": 0.245, "formation_energy_eV_per_atom": -0.684, "structure_is_from": "Alexandria"}, {"formula": "BaPt2Ge2", "space_group": "C2/c", "share_of_atoms": 0.045, "formation_energy_eV_per_atom": -0.85, "structure_is_from": "OQMD"}], "energy_above_that_mixture_meV_per_atom": 90}, "structure": {"cell": {"a": 4.553, "c": 10.141}, "sites": [["Ba", "2g", 0, 0.5, 0.2522], ["Pt", "1a", 0, 0, 0], ["Pt", "1b", 0.5, 0.5, 0], ["Pt", "2g", 0, 0.5, 0.6139], ["Ge", "1c", 0.5, 0.5, 0.5], ["As", "1d", 0, 0, 0.5], ["As", "2g", 0, 0.5, 0.877]], "relaxed_in": "r²SCAN", "before_relaxation": {"source": "a calculated one from the Alexandria database", "space_group": "P-4m2", "cell": {"a": 4.567, "c": 10.318}, "sites": [["Ba", "2g", 0, 0.5, 0.2506], ["Pt", "1a", 0, 0, 0], ["Pt", "1b", 0.5, 0.5, 0], ["Pt", "2g", 0, 0.5, 0.6172], ["Ge", "1c", 0.5, 0.5, 0.5], ["As", "1d", 0, 0, 0.5], ["As", "2g", 0, 0.5, 0.875]]}}, "notes_on_the_results": {"notes": ["Through its 6 As, Ba shares faces with 2 Ba, edges with 2 Ba and 9 Pt, and corners with 8 Ba (Ba–As–Ba 123 to 136°) and 10 Pt. Through their 4 As, Pt1 and Pt2 each share edges with 4 Ba and 4 Pt, and corners with 8 Ba and 8 Pt (Pt–As–Pt 119 to 123°). Through its 3 As, Pt3 shares edges with 5 Ba, and corners with 2 Ba and 10 Pt (Pt–As–Pt 102 to 126°). That count leaves out Ge.", "The formation energy is relative to bcc Ba, fcc Pt, diamond Ge and black As (not its usual form).", "No lower state came from starting with parallel or opposed spins."]}, "run_times": {"relaxation_and_ground_state": ["The learned potential PET-MAD, first guess at the structure, which DFT may not use (10 atoms): 13 s on 4 vCPUs (AMD EPYC).", "Our DFT code, r²SCAN single point, 8 runs: from 19 s (10 atoms, 144 k-points, light settings) to 1.8 min (20 atoms, 72 k-points, spin-polarised, light settings) on 4 vCPUs (Intel Xeon), summing to 5.7 min.", "Our DFT code, r²SCAN single point, 2 runs (20 atoms, 72 k-points, spin-polarised, light settings): 22 to 28 s each on 16 vCPUs.", "Our DFT code, r²SCAN relaxation, 2 runs (10 atoms): 10 s (432 k-points, 4 steps) and 21 s (192 k-points, 6 steps) on 16 vCPUs.", "Our DFT code, r²SCAN single point with band energies (10 atoms, 216 k-points, bands at 121 k-points): 12 s on 16 vCPUs (AMD EPYC).", "Our DFT code, r²SCAN single point with density of states (10 atoms, 147 k-points, 1,176-point k-mesh for the density of states): 10 s on 16 vCPUs (AMD EPYC).", "Our DFT code, r²SCAN+SOC single point with density of states (10 atoms, 147 k-points, 1,176-point k-mesh for the density of states): 70 s on 16 vCPUs (Intel Xeon).", "Together these used 70 vCPU-minutes."]}}